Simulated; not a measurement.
{"formula": "Ba7Fe6S14", "space_group": "C2/c", "property": "Bader charges", "method": {"name": "r²SCAN+rVV10, with Bader's analysis of the density", "program": "our DFT code", "known_error": "In our tests on over 100 crystals, our DFT code's and VASP's mean charges of an element differed by 0.01 e in the median, and by about 0.3 e at most, in perchlorates, where our DFT code's match a calculation with all the electrons."}, "notes": ["Sites are numbered by element in the order of the structure's list, and are given only where an element's atoms differ by 0.05 e or more.", "A Bader charge is not an oxidation state: in a salt it's usually smaller, and in an alloy it also counts how the atoms share the space.", "Our own script averages the atoms' charges, and gives any maximum of the density on a bond between two like atoms of a non-metal or metalloid to those atoms.", "The remaining notes are on the crystal's structure and ground state.", "Without a U, the gap in r²SCAN+rVV10 of a compound with moments on an open d shell can be several times too narrow.", "r²SCAN+rVV10 can choose the wrong magnetic order, or give one to a crystal that really has none."], "structure": {"cell": {"a": 25.46, "b": 8.203, "c": 14.877, "beta": 118.49}, "sites": [["Ba", "4e", 0, 0.1757, 0.25], ["Ba", "8f", 0.0093, 0.2872, 0.5755], ["Ba", "8f", 0.1735, 0.0392, 0.233], ["Ba", "8f", 0.1823, 0.4706, 0.8735], ["Fe", "8f", 0.1361, 0.2346, 0.515], ["Fe", "8f", 0.1372, 0.0741, 0.9511], ["Fe", "8f", 0.14, 0.4521, 0.0877], ["S", "8f", 0.0702, 0.0299, 0.4998], ["S", "8f", 0.0758, 0.4455, 0.4247], ["S", "8f", 0.0853, 0.1583, 0.7892], ["S", "8f", 0.0874, 0.3577, 0.1649], ["S", "8f", 0.1933, 0.1394, 0.4468], ["S", "8f", 0.1942, 0.3233, 0.6796], ["S", "8f", 0.1987, 0.2611, 0.0678]], "relaxed_in": "r²SCAN+rVV10", "starting_structure": "a measured one from the Crystallography Open Database"}, "values": {"mean_charges_e": {"Ba": 1.51, "Fe": 1.03, "S": -1.19}, "charges_of_unlike_sites_e": {"Ba1": 1.54, "Ba2": 1.5, "Ba3": 1.49, "Ba4": 1.51, "Fe1": 0.99, "Fe2": 1.05, "Fe3": 1.05, "S1": -1.2, "S2": -1.19, "S3": -1.25, "S4": -1.27, "S5": -1.12, "S6": -1.19, "S7": -1.15}, "mean_basin_volumes_Å3": {"Ba": 26.9, "Fe": 12.1, "S": 30.2}}, "ground_state": {"method": "r²SCAN+rVV10", "program": "our DFT code", "energy_above_hull_meV_per_atom": 0, "magnetic_order": "antiferromagnetic"}, "run_times": {"this_property": ["Our DFT code, r²SCAN+rVV10 single point with Bader charges (108 atoms, 18 k-points, spin-polarised): 11 min on 32 vCPUs (AMD EPYC)."]}}